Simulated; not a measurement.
{"property": "binding of a point defect to a dislocation", "host": "Si", "host_structure": "diamond-cubic", "dislocation": "perfect 60° dislocation", "burgers_vector": "1/2⟨110⟩, 3.85 Å long", "line": "⟨110⟩", "glide_plane": "{111}", "form": "glide set, with a 5/7 ring and its core atoms paired along the line (rings as seen along the line)", "defect": "Ga in place of Si", "series": ["Substitutes for Si, and its vacancy, at the perfect 60° dislocation (glide set) in Si, by defect", "Ga in place of Si at the dislocations of Si, by dislocation", "Substitutional Ga at the perfect 60° dislocation (glide set) in diamond-cubic elements, by host"], "definition": "The defect's energy in the perfect crystal less that at its best place found at the core, each over the same cell without it, so that a positive value means attraction. The defect is defined by the atoms added and removed, and may take any shape. The main value has the Fermi level at the middle of each method's own gap, and on each side the charge that HSE06 makes stable there, among those found. The cores' own bands keep their filling.", "cell": "A periodic cell of 576 atoms, 15.4 Å long along the line, has two straight dislocations of opposite sign. Each lies 18 Å from the nearest other, and the cell was strained to cancel its mean stress, except along the line. They were begun undissociated, and the cell is too small for widely split partials. One dislocation takes the defect.", "method": "Plane-wave PAW DFT in our DFT code, at 0 K, with no vibrations or spin–orbit coupling. Every run has a cutoff of 330 eV (the middle of its fade, and below the program's default for many elements) and Gaussian smearing of 0.01 eV. r²SCAN relaxed the structures, at its own lattice. The values in HSE06 and a dielectric-dependent r²SCAN hybrid (8.5% exact exchange, which is 1/ε∞ in r²SCAN) are single points on those. Each supercell's energy follows our DFT code's search for lower electronic states, magnetic ones included. The reference is a perfect supercell of 576 atoms with the same length along the line. Forces are under 0.02 eV/Å, at the k-point (¼, ¼, ¼). Charged cells have Kumagai and Oba's correction, with r²SCAN's static permittivity (a mean of 11.7), and the two cells are aligned by the potential at the atoms farthest from the cores. A charge counts only where our own test finds its carriers bound to the defect, and not spread through the cell or along a core. A carrier that only a hybrid's own relaxation would trap is missed.", "search": "At the core the learned potential PET-MAD made 79 relaxations, from unlike sites and from random leaps. At each charge of the main search another learned potential relaxed 59 starts. DFT relaxed 11 structures: the lowest of those and some sites picked for their strain or bonding, and at other charges its own lowest and some with a bond opened. The perfect crystal was searched likewise, with 3 in DFT.", "known_errors": "This kind of calculation missed its small check against measurements. In Si, r²SCAN binds neutral O 44% and neutral B 90% more strongly than measured, and neutral Au 53% more weakly, though measurements average over sites. A weaker check of sites, mostly against images of nitride alloys, passed with 9 of 10: in eight cases in GaN, AlN and diamond (four from one experiment) r²SCAN puts the solute on the observed side of the core, as its size alone would, and in GaN it picks the dislocation that gathers more Al, but not the one that gathers more Mg. Binding energies in other hosts, and the charge levels, are unchecked. In 15 repeats, a cell with 1.8 times the atoms changed r²SCAN's binding by 0.025 eV (3%) on average, and by up to 0.08 eV (20%) for a charged dopant in GaAs. In 5, a longer line changed it by 0.016 eV (1%) on average. In 29 random cases, two searches from different seeds, one twice as wide and neither with exchanges of atoms, gave main values within 0.05 eV in 25. For a vacancy and an interstitial in SiC they differed by 0.6 and 0.7 eV (19 and 66%). In 6 cases the energy at some charge differed by over 0.1 eV, so the other charges and the levels are less sure. On 67 bindings in 14 semiconductors, r²SCAN in VASP differed by 0.024 eV (2%) on average, and at most by 0.18 eV (43%), for Cu in InP. That leaves out five in which VASP ended in another spin state, and those in which it gave no value. In 58 tests of r²SCAN, PBEsol and RPBE on small cells, these settings gave forces within 0.5% of those at 600 eV with the default cores.", "doubts": ["Some of these results are doubtful; see the notes after them."], "charge": {"at_the_core": -1, "in_the_perfect_crystal": -1}, "binding_energy_eV": {"r²SCAN": 0.61, "HSE06": 0.66, "dielectric-dependent r²SCAN hybrid": 0.63}, "agreement": "All find attraction. They span 0.05 eV, or 8% of their mean size.", "by_charge": {"+1": {"r²SCAN at the core": "leaves holes in a band", "r²SCAN in the perfect crystal": "leaves holes in a band"}, "0": {"r²SCAN at the core": "leaves holes in a band", "r²SCAN in the perfect crystal": "leaves holes in a band"}, "−1": {"r²SCAN at the core": "4 Si at 2.41–2.55 Å, 0.0 μB", "r²SCAN in the perfect crystal": "4 Si at 2.38 Å, 0.0 μB", "binding_eV": {"r²SCAN": 0.61, "HSE06": 0.66}}}, "charge_levels": {"about": "Transitions between the charges that count, in eV above the perfect crystal's valence edge, so with no shallow, hydrogen-like ones. HSE06 has only the charges that r²SCAN makes stable in or near its gap, at the core or in the crystal. The core's are given only within the window in which the clean core stays neutral, as judged by the clean array's bands and by opening a bond to trap two carriers.", "r²SCAN": {"crystal's_gap": 0.77, "in_the_perfect_crystal": "none found", "window": [0.21, 0.34], "at_the_core": "none found", "binding_eV_with_the_Fermi_level_at_the_window's_ends": [0.61, 0.61]}, "HSE06": {"crystal's_gap": 1.15, "in_the_perfect_crystal": "none found", "window": [0.23, 0.73], "at_the_core": "none found", "binding_eV_with_the_Fermi_level_at_the_window's_ends": [0.66, 0.66]}}, "by_place": {"about": "r²SCAN's binding at each unlike place that it relaxed, with the charge −1 there and in the perfect crystal.", "columns": ["x from the core's middle (Å)", "y", "the clean site's volume (% over the crystal's)", "nearest atoms", "binding (eV)"], "rows": [[-0.5, -3.7, 13.2, "4 Si at 2.41–2.55 Å", 0.61], [-0.5, -3.7, 15.1, "4 Si at 2.41–2.53 Å", 0.59], [1.9, -3.0, 10.2, "4 Si at 2.40–2.54 Å", 0.41], [-0.5, 0.4, 2.6, "4 Si at 2.32–2.52 Å", 0.03], [-9.8, 8.7, 0.2, "4 Si at 2.38–2.39 Å", 0.01, "between the dislocations"], [-2.1, 3.5, -9.1, "4 Si at 2.30–2.36 Å", -0.38]]}, "structures_in_r²SCAN": {"about": "Of the main states. Atoms are given in Å from the guest, with z along the line, and at the core y normal to {111}. The crystal's nearest neighbours are 2.36 Å apart. A Löwdin charge depends on its basis, and suits only a comparison of the two places.", "clean_core": {"period_ang": 7.7, "in_7.70_ang_of_line": {"rings_of_3_4_5_or_7_atoms": {"5": 5, "7": 6}, "atoms_without_their_four_usual_neighbours": {}}, "shortest_and_longest_bonds_ang": {"Si–Si": [2.28, 2.54]}, "least_and_greatest_bond_angle_deg": [91, 138]}, "at_the_core": {"ang_from_the_core's_middle": 3.7, "side": "away from the extra half-plane (stretched)", "clean_site's_Voronoi_volume_percent_over_the_crystal's": 13.2, "clean_site's_neighbours": {"Si": 4}, "electron's_potential_energy_at_the_clean_site_over_the_far_atoms'_eV": -0.55, "nearest_atoms": "4 Si at 2.41–2.55 Å", "ang_off_its_site": 0.03, "host_atoms_that_moved_over_0.3_bonds": 0, "Lowdin_charge_e": -0.22, "moment_added_to_the_cell_muB": 0.0, "charge_correction_eV": 0.06, "atoms": ["Ga 0.00 0.00 0.00", "Si -1.34 0.69 1.88", "Si -1.34 0.66 -1.99", "Si -0.01 -2.49 0.05", "Si 2.45 0.67 0.22", "Si -0.05 -0.02 3.84", "Si -0.05 -0.02 -3.85", "Si -1.94 2.99 1.64", "Si 3.54 -0.18 -1.70", "Si 1.11 -3.35 -1.84", "Si -3.56 -0.20 1.82", "Si 1.11 -3.35 1.99", "Si -2.25 -3.38 -0.01", "Si -3.57 -0.21 -2.06", "Si -1.88 2.96 -2.17", "Si 3.55 -0.20 2.14"]}, "in_the_perfect_crystal": {"nearest_atoms": "4 Si at 2.38 Å", "ang_off_its_site": 0.0, "host_atoms_that_moved_over_0.3_bonds": 0, "Lowdin_charge_e": -0.26, "moment_added_to_the_cell_muB": 0.0, "charge_correction_eV": 0.07, "atoms": ["Ga 0.00 0.00 0.00", "Si 1.12 -0.79 1.94", "Si 1.12 -0.79 -1.94", "Si 0.00 2.38 0.00", "Si -2.24 -0.79 0.00", "Si 0.01 -0.01 3.85", "Si 0.01 -0.01 -3.85", "Si 3.33 -0.01 1.94", "Si 1.12 -3.14 1.94", "Si 2.21 3.16 0.00", "Si -2.24 -3.14 0.00", "Si 1.12 -3.14 -1.94", "Si -3.35 -0.01 1.91", "Si -1.11 3.16 1.91", "Si 3.33 -0.01 -1.94", "Si -3.35 -0.01 -1.92", "Si -1.11 3.16 -1.92"]}}, "notes_on_the_results": {"doubts": ["In r²SCAN the clean cell would itself take up charge at that Fermi level, so the neutral line isn't the true reference there."]}, "run_times": ["r²SCAN relaxation of the host alone in the dipole's cell, with a search for lower electronic states, in our DFT code (576 atoms): 521 s on 32 vCPUs (Intel Xeon).", "a search of a defect's sites and shapes, with the learned potential PET-MAD, 2 runs (576 atoms): 262 to 318 s each on 16 vCPUs (AMD EPYC).", "r²SCAN relaxation of the defect in the dipole's cell, with a search for lower electronic states, in our DFT code, 11 runs (576 atoms): 26 to 55 s each on one H100.", "relaxations with a learned potential, and not DFT, 6 runs (576 atoms): 4 to 6 s each on one shared H100.", "HSE06 single point of the defect in the dipole's cell, with a search for lower electronic states, in our DFT code (576 atoms): 47 s on one H100.", "HSE06 single point of the host alone in the dipole's cell, with a search for lower electronic states, in our DFT code (576 atoms): 46 s on one H200.", "r²SCAN relaxation of carriers that the clean core traps, in the dipole's cell, with a search for lower electronic states, in our DFT code, 2 runs (576 atoms): 480 to 506 s each on 32 vCPUs (AMD EPYC).", "dielectric-dependent r²SCAN hybrid single point of the defect in the dipole's cell, with a search for lower electronic states, in our DFT code (576 atoms): 61 s on one H100.", "dielectric-dependent r²SCAN hybrid single point of the host alone in the dipole's cell, with a search for lower electronic states, in our DFT code (576 atoms): 60 s on one H200.", "r²SCAN relaxation of the host alone in the perfect supercell, with a search for lower electronic states, in our DFT code (576 atoms): 321 s on 32 vCPUs (AMD EPYC).", "r²SCAN relaxation of the defect in the perfect supercell, with a search for lower electronic states, in our DFT code, 3 runs (576 atoms): 27 to 67 s each on one H100.", "HSE06 single point of the defect in the perfect supercell, with a search for lower electronic states, in our DFT code (576 atoms): 47 s on one H100.", "HSE06 single point of the host alone in the perfect supercell, with a search for lower electronic states, in our DFT code (576 atoms): 47 s on one H100.", "dielectric-dependent r²SCAN hybrid single point of the defect in the perfect supercell, with a search for lower electronic states, in our DFT code (576 atoms): 61 s on one H100.", "dielectric-dependent r²SCAN hybrid single point of the host alone in the perfect supercell, with a search for lower electronic states, in our DFT code (576 atoms): 56 s on one H200."]}